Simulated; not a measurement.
{"formula": "InAl7N8", "space_group": "Cm", "property": "a dopant's or impurity's charge states, levels and formation energy", "of": {"defect": "Re on In's site"}, "series": ["Guests on In's site in InAl7N8 (Cm)", "Re on In's site in different crystals"], "results": {"r²SCAN": {"method": {"name": "r²SCAN supercell at one k-point, searched from several starting structures in PBEsol, corrected for its size, and set against HSE06's band edges, with the energies of the states that are stable or nearly so from a larger supercell of 128 atoms", "program": "VASP 6.6.1 for the supercells and the alignment of the band edges, and our DFT code for the host's permittivities, gap in HSE06 and competing phases, with our own scripts for the search, the relaxations and the size correction", "known_error": "As it's run here, against 33 measured levels of 4d and 5d metals on a site (21 in Si or Ge), this method was 0.18 eV off on average, or 14% of the gap (35% at worst), and mostly too high, where guessing mid-gap is 26% off. Any that it didn't find in the gap (5) count as at its edge. That passed our mark. The tests of the method as it's run here weren't blind: the calculation, and our rules for which values count, were refined after results on those cases had been seen, though nothing was fitted to them. Formation energies were checked only for 8 interstitial 3d metals in Si, and were 0.43 eV (16%) from measured ones on average, and mostly too low.", "formation_energies": "They are VASP's, all lowered by 0.22 eV, which is our DFT code's difference from it on single points at a charge of +2, each with its own elements. That is because VASP's PAW files here are lighter. At a charge of +4 the shifted energy still lies about 0.24 eV above our DFT code's."}, "values": {"host_band_gap_in_HSE06_eV": 4.53, "stable_charges": [4, 3, 2, 1, 0, -1], "transition_levels": [{"charges": "+4/+3", "above_valence_band_eV": 0.22, "below_conduction_band_eV": 4.31}, {"charges": "+3/+2", "above_valence_band_eV": 0.69, "below_conduction_band_eV": 3.84}, {"charges": "+2/+1", "above_valence_band_eV": 2.48, "below_conduction_band_eV": 2.05}, {"charges": "+1/0", "above_valence_band_eV": 3.29, "below_conduction_band_eV": 1.24}, {"charges": "0/-1", "above_valence_band_eV": 4.12, "below_conduction_band_eV": 0.41}], "formation_energy_with_fermi_level_at_valence_band_top_eV": {"+4": -3.11, "+3": -2.89, "+2": -2.2, "+1": 0.28, "0": 3.58, "-1": 7.69, "-2": 12.29}, "formation_energy_with_fermi_level_in_mid_gap_eV": 2.33, "growth_for_these_energies": {"chemical_potentials_from_elements_at_0_K_eV": {"Re": -0.12, "In": 0.0}, "in_equilibrium_with": ["the phases into which the crystal would decompose, in its place", "elemental In", "solid InN from the Materials Project", "solid InRe₃N₆ (structure from our own calculations)"]}, "unpaired_electrons": {"+4": 0, "+3": 1, "+2": 2, "+1": 1, "0": 0, "-1": null}}, "bader_charges": {"method": "Bader's partition of r²SCAN's density in our DFT code, on VASP's structures and spins, in units of e. They are usually much smaller than formal charges.", "by_the_cell's_charge": {"+4": {"guest": 2.39, "atom_that_it_replaces": 1.54, "nearest_neighbours": [{"element": "N", "count": 4, "mean_charge": -1.75, "in_the_perfect_crystal": -2.27}]}, "+3": {"guest": 2.18, "atom_that_it_replaces": 1.54, "nearest_neighbours": [{"element": "N", "count": 4, "mean_charge": -1.87, "in_the_perfect_crystal": -2.27}]}, "+2": {"guest": 1.94, "atom_that_it_replaces": 1.54, "nearest_neighbours": [{"element": "N", "count": 4, "mean_charge": -1.99, "in_the_perfect_crystal": -2.27}]}, "+1": {"guest": 1.62, "atom_that_it_replaces": 1.54, "nearest_neighbours": [{"element": "N", "count": 4, "mean_charge": -2.1, "in_the_perfect_crystal": -2.27}]}, "0": {"guest": 1.22, "atom_that_it_replaces": 1.54, "nearest_neighbours": [{"element": "N", "count": 4, "mean_charge": -2.19, "in_the_perfect_crystal": -2.27}]}, "−1": {"guest": 0.88, "atom_that_it_replaces": 1.54, "nearest_neighbours": [{"element": "N", "count": 4, "mean_charge": -2.28, "in_the_perfect_crystal": -2.27}]}}}, "second_code": {"method": "Our DFT code repeated the stable states in r²SCAN as single points on VASP's structures and spins, with its own PAW files and its own energies of the elements. It then searched each for a lower electronic state, with the spin free and the atoms held. The structures, the band edges, any change in a larger supercell and any hydrogen-like estimate are taken from the first calculation, so those aren't checked.", "levels_above_valence_band": {"(+4/+3)": {"VASP_eV": 0.22, "dft_eV": 0.34, "difference_as_percent_of_the_gap": 2.7}, "(+3/+2)": {"VASP_eV": 0.69, "dft_eV": 0.8, "difference_as_percent_of_the_gap": 2.6}, "(+2/+1)": {"VASP_eV": 2.48, "dft_eV": 2.57, "difference_as_percent_of_the_gap": 1.9}, "(+1/0)": {"VASP_eV": 3.29, "dft_eV": 3.37, "difference_as_percent_of_the_gap": 1.6}, "(0/−1)": {"VASP_eV": 4.12, "dft_eV": 4.15, "difference_as_percent_of_the_gap": 0.8}}, "formation_energy_from_the_elements_in_mid_gap": {"VASP_eV": 2.44, "dft_eV": 2.21, "difference_as_percent": -9.1}, "search_by_charge": {"+4": "It found no state more than 0.05 eV lower.", "+3": "It found no state more than 0.05 eV lower.", "+2": "It found no state more than 0.05 eV lower.", "+1": "It found no state more than 0.05 eV lower.", "0": "It found no state more than 0.05 eV lower.", "−1": "It found no state more than 0.05 eV lower."}}, "g0w0": {"method": "Our DFT code ran G₀W₀ from r²SCAN, without spin–orbit coupling, on the host's own cell, with a k-mesh of 3×3×3, and on the defect's closed shells, with the supercell's 64 sites and one k-point. A closed shell's quasiparticle gives the level with the atoms held, and our own code corrects that for the cell's size, taking its charge as a point. VASP's energy of the relaxation that follows is added where an electron leaves, and subtracted where one arrives. A level that takes several electrons at once is the mean of its steps. These levels weren't converged in the cell's size or checked against measurements, and a d or f level can depend strongly on the functional from which G₀W₀ starts.", "host's_gap_eV": 5.17, "levels": {"(+4/+3)": {"r²SCAN's_level_as_percent_of_HSE06's_gap": 5, "G₀W₀'s_level_above_its_valence_band_eV": 0.25, "as_percent_of_its_gap": 5, "steps": [{"from_charge": 4, "to_charge": 3, "G₀W₀'s_level_with_the_atoms_held_eV": 0.75, "r²SCAN's_relaxation_energy_eV": 0.61, "change_in_a_larger_supercell_eV": 0.12}]}, "(+1/0)": {"r²SCAN's_level_as_percent_of_HSE06's_gap": 73, "G₀W₀'s_level_above_its_valence_band_eV": 3.56, "as_percent_of_its_gap": 69, "steps": [{"from_charge": 0, "to_charge": 1, "G₀W₀'s_level_with_the_atoms_held_eV": 2.78, "r²SCAN's_relaxation_energy_eV": 0.77, "change_in_a_larger_supercell_eV": 0.01}]}}}}, "HSE06": {"method": {"name": "HSE06 supercell at one k-point, with the atoms relaxed from where r²SCAN left them after a search in PBEsol, and corrected for its size, with r²SCAN's changes of energy in a larger supercell of 128 atoms", "program": "Our DFT code, after the semilocal runs in VASP 6.6.1, with our own scripts for the search, the relaxations and the size correction", "known_error": "As it's run here, against 33 measured levels of 4d and 5d metals on a site (21 in Si or Ge), this method was 0.12 eV off on average, or 10% of the gap (32% at worst), and mostly too high, where guessing mid-gap is 26% off. Any that it didn't find in the gap (6) count as at its edge. That passed our mark. The tests of the method as it's run here weren't blind: the calculation, and our rules for which values count, were refined after results on those cases had been seen, though nothing was fitted to them."}, "values": {"host_band_gap_eV": 4.54, "stable_charges": [4, 3, 2, 1, 0, -1], "transition_levels": [{"charges": "+4/+3", "above_valence_band_eV": 0.13, "below_conduction_band_eV": 4.41}, {"charges": "+3/+2", "above_valence_band_eV": 0.61, "below_conduction_band_eV": 3.93}, {"charges": "+2/+1", "above_valence_band_eV": 2.33, "below_conduction_band_eV": 2.21}, {"charges": "+1/0", "above_valence_band_eV": 3.23, "below_conduction_band_eV": 1.31}, {"charges": "0/-1", "above_valence_band_eV": 4.05, "below_conduction_band_eV": 0.49}]}}, "DD-RSH-CAM": {"method": {"name": "DD-RSH-CAM supercell at one k-point, with the atoms relaxed from where r²SCAN left them after a search in PBEsol, and corrected for its size, with r²SCAN's changes of energy in a larger supercell of 128 atoms", "program": "Our DFT code, after the semilocal runs in VASP 6.6.1, with our own scripts for the search, the relaxations and the size correction", "known_error": "As it's run here, against 31 measured levels of 4d and 5d metals on a site (21 in Si or Ge), this method was 0.17 eV off on average, or 13% of the gap (32% at worst), and mostly too high, where guessing mid-gap is 25% off. Any that it didn't find in the gap (6) count as at its edge. That passed our mark. It gave no value for 2 more. The tests of the method as it's run here weren't blind: the calculation, and our rules for which values count, were refined after results on those cases had been seen, though nothing was fitted to them."}, "values": {"host_band_gap_eV": 5.22, "stable_charges": [4, 3, 2, 1, 0, -1], "transition_levels": [{"charges": "+4/+3", "above_valence_band_eV": 0.5, "below_conduction_band_eV": 4.71}, {"charges": "+3/+2", "above_valence_band_eV": 0.92, "below_conduction_band_eV": 4.29}, {"charges": "+2/+1", "above_valence_band_eV": 2.87, "below_conduction_band_eV": 2.35}, {"charges": "+1/0", "above_valence_band_eV": 3.76, "below_conduction_band_eV": 1.45}, {"charges": "0/-1", "above_valence_band_eV": 4.33, "below_conduction_band_eV": 0.89}], "capture_of_a_carrier": {"charge_before": 1, "captures": "hole", "zero_phonon_line_eV": 2.87, "relaxation_energy_eV": 0.74, "mean_phonon_energy_meV": 79, "huang_rhys_factor": 9.4, "classical_barrier_to_nonradiative_capture_eV": 1.52, "emission_peak_if_radiative_eV": 2.12, "emission_width_at_300_K_eV": 0.6}}}}, "formation_energy_from_the_elements_in_mid_gap": {"about": "The guest comes from its element at 0 K, and any atom that it replaces returns to its own, so no compound limits their chemical potentials. The Fermi level is in the middle of HSE06's gap, and each method has its own lowest charge there. The elements have r²SCAN's structures and magnetic orders in each method, but for weak moments and moves worth under 0.05 eV, and any change that r²SCAN found in a larger supercell is added in each. Unless it's noted otherwise, the r²SCAN and rev-vdW-DF2 values are VASP's, shifted by our DFT code's difference from it on single points in r²SCAN. The HSE06 value comes from the same code and supercells as its levels, with no dispersion forces. The rev-vdW-DF2 value comes from single points in VASP on r²SCAN's structures and spins, at each charge within 0.5 eV of the lowest in r²SCAN. HSE06's and rev-vdW-DF2's formation energies haven't been checked against measurements. HSE06's value rests on elemental Re, and a hybrid is poorly suited to a metal with partly filled d bands. The shift of VASP's values is 0.22 eV downwards.", "r²SCAN": {"program": "VASP, shifted towards our DFT code", "charge": 2, "energy_eV": 2.21}, "HSE06": {"program": "our DFT code", "charge": 2, "energy_eV": 2.27, "by_charge_with_fermi_level_at_valence_band_top_eV": {"+4": -3.02, "+3": -2.88, "+2": -2.27, "+1": 0.06, "0": 3.29, "−1": 7.34}}, "rev-vdW-DF2": {"program": "VASP, shifted towards our DFT code", "charge": 2, "energy_eV": 2.34}, "agreement": {"on_the_sign": "they agree", "spread_eV": 0.13, "spread_as_percent_of_the_mean_size": 6}}, "explaining_quantities": {"about": "These are for the first supercell, and the charges that came out stable, except those whose energy is only an estimate. Each functional relaxes from the last one's structure, and stops once it's predicted to gain under 8 meV more (16 in r²SCAN, after its first step), so distances may be a few hundredths of an Å off its own minimum, or still the last one's. One k-point can split bonds that should be equal, by as much as 6% for a soft centre in a narrow gap, and so a splitting of that size doesn't show a real distortion. A guest's move off its site may be false too. Orbitals are Kohn–Sham ones at the supercell's one k-point, which misses the band edges, and count from that functional's own valence-band top with no correction for the cell's charge, so they aren't transition levels. The nearest atoms needn't all be bonded.", "host_band_edges_on_r²SCAN's_structure_with_the_mean_potentials_aligned": {"r²SCAN": {"valence_band_top_eV": 0.0, "conduction_band_bottom_eV": 3.81}, "HSE06": {"valence_band_top_eV": -0.63, "conduction_band_bottom_eV": 3.9}}, "host_static_permittivity_in_r²SCAN_principal_values": [8.3, 8.3, 9.5], "r²SCAN": {"moments_and_shares": "within VASP's atomic spheres", "nearest_atoms_of_the_replaced_atom_Å": {"N": [2.08, 2.08, 2.09, 2.11]}, "by_charge": {"+4": {"nearest_atoms_Å": {"N": [1.83, 1.83, 1.84, 1.84]}, "guest_off_its_site_Å": 0.05, "largest_move_of_a_host_atom_Å": 0.31, "the_cell's_moment_μB": 0, "highest_filled_orbital": {"eV": -0.34, "percent_on_the_guest": 0}, "lowest_empty_orbital": {"eV": 1.1, "percent_on_the_guest": 64}}, "+3": {"nearest_atoms_Å": {"N": [1.87, 1.87, 1.89, 1.9]}, "guest_off_its_site_Å": 0.06, "largest_move_of_a_host_atom_Å": 0.27, "the_cell's_moment_μB": 1, "moment_on_the_guest_μB": 0.74, "highest_filled_orbital": {"eV": 0.78, "percent_on_the_guest": 63}, "lowest_empty_orbital": {"eV": 1.24, "percent_on_the_guest": 64}}, "+2": {"nearest_atoms_Å": {"N": [1.92, 1.92, 1.92, 1.97]}, "guest_off_its_site_Å": 0.07, "largest_move_of_a_host_atom_Å": 0.21, "the_cell's_moment_μB": 2, "moment_on_the_guest_μB": 1.51, "highest_filled_orbital": {"eV": 0.96, "percent_on_the_guest": 63}, "lowest_empty_orbital": {"eV": 2.63, "percent_on_the_guest": 77}}, "+1": {"nearest_atoms_Å": {"N": [1.92, 1.95, 2.0, 2.12]}, "guest_off_its_site_Å": 0.26, "largest_move_of_a_host_atom_Å": 0.25, "the_cell's_moment_μB": 1, "moment_on_the_guest_μB": 0.81, "highest_filled_orbital": {"eV": 2.28, "percent_on_the_guest": 78}, "lowest_empty_orbital": {"eV": 3.05, "percent_on_the_guest": 80}}, "0": {"nearest_atoms_Å": {"N": [1.99, 2.0, 2.0, 2.25]}, "guest_off_its_site_Å": 0.44, "largest_move_of_a_host_atom_Å": 0.3, "the_cell's_moment_μB": 0, "highest_filled_orbital": {"eV": 2.58, "percent_on_the_guest": 80}, "lowest_empty_orbital": {"eV": 3.98, "percent_on_the_guest": 66}}, "-1": {"is_settled": false, "nearest_atoms_Å": {"N": [2.07, 2.12, 2.15, 2.15]}, "guest_off_its_site_Å": 0.19, "largest_move_of_a_host_atom_Å": 0.13, "the_cell's_moment_μB": 5, "moment_on_the_guest_μB": 3.26, "highest_filled_orbital": {"eV": 2.65, "percent_on_the_guest": 66}, "lowest_empty_orbital": {"eV": 3.99, "percent_on_the_guest": 82}}}}, "HSE06": {"moments_and_shares": "Hirshfeld's and Voronoi's, in our DFT code", "nearest_atoms_of_the_replaced_atom_Å": {"N": [2.08, 2.08, 2.08, 2.11]}, "by_charge": {"+4": {"nearest_atoms_Å": {"N": [1.81, 1.81, 1.81, 1.81]}, "guest_off_its_site_Å": 0.04, "largest_move_of_a_host_atom_Å": 0.32, "the_cell's_moment_μB": 0, "highest_filled_orbital": {"eV": -0.35, "percent_on_the_guest": 0}, "lowest_empty_orbital": {"eV": 2.18, "percent_on_the_guest": 46}}, "+3": {"nearest_atoms_Å": {"N": [1.85, 1.85, 1.87, 1.87]}, "guest_off_its_site_Å": 0.05, "largest_move_of_a_host_atom_Å": 0.28, "the_cell's_moment_μB": 1, "moment_on_the_guest_μB": 0.65, "highest_filled_orbital": {"eV": 0.8, "percent_on_the_guest": 43}, "lowest_empty_orbital": {"eV": 2.35, "percent_on_the_guest": 48}}, "+2": {"nearest_atoms_Å": {"N": [1.9, 1.9, 1.9, 1.95]}, "guest_off_its_site_Å": 0.08, "largest_move_of_a_host_atom_Å": 0.23, "the_cell's_moment_μB": 2, "moment_on_the_guest_μB": 1.36, "highest_filled_orbital": {"eV": 1.01, "percent_on_the_guest": 45}, "lowest_empty_orbital": {"eV": 3.7, "percent_on_the_guest": 56}}, "+1": {"nearest_atoms_Å": {"N": [1.89, 1.92, 1.98, 2.09]}, "guest_off_its_site_Å": 0.25, "largest_move_of_a_host_atom_Å": 0.26, "the_cell's_moment_μB": 1, "moment_on_the_guest_μB": 0.72, "highest_filled_orbital": {"eV": 2.34, "percent_on_the_guest": 58}, "lowest_empty_orbital": {"eV": 4.25, "percent_on_the_guest": 57}}, "0": {"nearest_atoms_Å": {"N": [1.97, 1.97, 1.98, 2.23]}, "guest_off_its_site_Å": 0.42, "largest_move_of_a_host_atom_Å": 0.29, "the_cell's_moment_μB": 0, "highest_filled_orbital": {"eV": 2.73, "percent_on_the_guest": 59}, "lowest_empty_orbital": {"eV": 5.05, "percent_on_the_guest": 34}}, "-1": {"nearest_atoms_Å": {"N": [2.07, 2.11, 2.13, 2.13]}, "guest_off_its_site_Å": 0.16, "largest_move_of_a_host_atom_Å": 0.12, "the_cell's_moment_μB": 5, "moment_on_the_guest_μB": 3.25, "highest_filled_orbital": {"eV": 2.88, "percent_on_the_guest": 46}, "lowest_empty_orbital": {"eV": 5.2, "percent_on_the_guest": 55}}}}, "DD-RSH-CAM": {"moments_and_shares": "Hirshfeld's and Voronoi's, in our DFT code", "nearest_atoms_of_the_replaced_atom_Å": {"N": [2.08, 2.08, 2.08, 2.11]}, "by_charge": {"+4": {"nearest_atoms_Å": {"N": [1.8, 1.8, 1.81, 1.81]}, "guest_off_its_site_Å": 0.04, "largest_move_of_a_host_atom_Å": 0.33, "the_cell's_moment_μB": 0, "highest_filled_orbital": {"eV": -0.35, "percent_on_the_guest": 0}, "lowest_empty_orbital": {"eV": 3.1, "percent_on_the_guest": 45}}, "+3": {"nearest_atoms_Å": {"N": [1.84, 1.84, 1.86, 1.87]}, "guest_off_its_site_Å": 0.05, "largest_move_of_a_host_atom_Å": 0.28, "the_cell's_moment_μB": 1, "moment_on_the_guest_μB": 0.68, "highest_filled_orbital": {"eV": 0.66, "percent_on_the_guest": 41}, "lowest_empty_orbital": {"eV": 3.21, "percent_on_the_guest": 48}}, "+2": {"nearest_atoms_Å": {"N": [1.9, 1.9, 1.9, 1.95]}, "guest_off_its_site_Å": 0.07, "largest_move_of_a_host_atom_Å": 0.23, "the_cell's_moment_μB": 2, "moment_on_the_guest_μB": 1.41, "highest_filled_orbital": {"eV": 0.8, "percent_on_the_guest": 41}, "lowest_empty_orbital": {"eV": 4.75, "percent_on_the_guest": 55}}, "+1": {"nearest_atoms_Å": {"N": [1.91, 1.92, 1.99, 2.09]}, "guest_off_its_site_Å": 0.23, "largest_move_of_a_host_atom_Å": 0.24, "the_cell's_moment_μB": 1, "moment_on_the_guest_μB": 0.75, "highest_filled_orbital": {"eV": 2.25, "percent_on_the_guest": 58}, "lowest_empty_orbital": {"eV": 5.23, "percent_on_the_guest": 56}}, "0": {"nearest_atoms_Å": {"N": [1.98, 1.98, 1.98, 2.23]}, "guest_off_its_site_Å": 0.39, "largest_move_of_a_host_atom_Å": 0.26, "the_cell's_moment_μB": 0, "highest_filled_orbital": {"eV": 2.66, "percent_on_the_guest": 60}, "lowest_empty_orbital": {"eV": 5.93, "percent_on_the_guest": 30}}, "-1": {"nearest_atoms_Å": {"N": [2.09, 2.12, 2.14, 2.14]}, "guest_off_its_site_Å": 0.15, "largest_move_of_a_host_atom_Å": 0.12, "the_cell's_moment_μB": 5, "moment_on_the_guest_μB": 3.4, "highest_filled_orbital": {"eV": 2.81, "percent_on_the_guest": 46}, "lowest_empty_orbital": {"eV": 6.24, "percent_on_the_guest": 34}}}}}, "structure": {"host": {"relaxed_in": "r²SCAN", "relaxed_by": "our DFT code", "cell": {"a": 10.17, "b": 6.315, "c": 7.464, "beta": 132.77}, "sites": [["In", "2a", 0, 0, 0], ["Al", "2a", 0.0872, 0, 0.6678], ["Al", "2a", 0.5008, 0, 0.0076], ["Al", "2a", 0.5767, 0, 0.6676], ["Al", "4b", 0.2497, 0.2528, 0.5039], ["Al", "4b", 0.3373, 0.2498, 0.1753], ["N", "2a", 0.2086, 0, 0.0022], ["N", "2a", 0.277, 0, 0.6695], ["N", "2a", 0.6919, 0, 0.0059], ["N", "2a", 0.7506, 0, 0.6437], ["N", "4b", 0.0273, 0.2674, 0.1858], ["N", "4b", 0.439, 0.2528, 0.5054]], "starting_structure": "an ordered model of a disordered alloy, made by putting other elements into a structure from the Materials Project or the Crystallography Open Database and relaxing it with the learned potential PET-OMat"}, "defect_in_r²SCAN": {"supercell_vectors_Å": [[-5.07, 6.315, 5.478], [5.07, 6.315, -5.478], [-5.1, 6.315, -5.481]], "the_16_nearest_atoms_from_the_guest_by_charge_Å": {"+4": [["N", -0.56, 1.51, 0.88], ["N", -0.56, -1.51, 0.88], ["N", -0.6, 0.0, -1.73], ["N", 1.84, 0.0, -0.01], ["N", -3.16, 0.0, 0.01], ["Al", -2.63, -1.56, 0.93], ["Al", -2.63, 1.56, 0.93], ["Al", 0.06, -1.65, -2.76], ["Al", 0.06, 1.65, -2.76], ["Al", 2.56, 1.68, 0.99], ["Al", 2.56, -1.68, 0.99], ["Al", 0.06, 1.57, 2.83], ["Al", 0.06, -1.57, 2.83], ["Al", 0.05, -3.23, -0.05], ["Al", 0.05, 3.23, -0.05], ["Al", 2.61, 0.0, -1.96]], "+3": [["N", -0.54, 1.57, 0.87], ["N", -0.54, -1.57, 0.87], ["N", -0.65, 0.0, -1.77], ["N", 1.9, 0.0, 0.01], ["N", -3.13, 0.0, 0.01], ["Al", -2.58, -1.57, 0.93], ["Al", -2.58, 1.57, 0.93], ["Al", 0.05, -1.62, -2.75], ["Al", 0.05, 1.62, -2.75], ["Al", 2.57, 1.64, 0.98], ["Al", 2.57, -1.64, 0.98], ["Al", 0.06, 1.57, 2.79], ["Al", 0.06, -1.57, 2.79], ["Al", 0.06, -3.22, -0.05], ["Al", 0.06, 3.22, -0.05], ["Al", 2.6, 0.0, -1.9]], "+2": [["N", -0.55, 1.58, 0.94], ["N", -0.55, -1.59, 0.94], ["N", -0.61, 0.0, -1.83], ["N", 1.97, 0.0, 0.01], ["N", -3.09, 0.0, 0.02], ["Al", -2.53, -1.58, 0.95], ["Al", -2.53, 1.58, 0.95], ["Al", 0.07, -1.61, -2.73], ["Al", 0.07, 1.61, -2.73], ["Al", -2.6, 0.0, -1.83], ["Al", 0.07, 3.19, 0.0], ["Al", 0.07, -3.19, 0.0], ["Al", 2.58, 1.61, 0.97], ["Al", 2.58, -1.61, 0.97], ["Al", 0.08, 1.58, 2.79], ["Al", 0.08, -1.58, 2.79]], "+1": [["N", -0.45, 0.07, -1.87], ["N", -0.38, -1.59, 1.06], ["N", -0.36, 1.68, 1.03], ["N", 2.12, 0.06, 0.07], ["N", -2.86, 0.05, 0.08], ["Al", -2.32, -1.54, 1.02], ["Al", -2.29, 1.64, 1.01], ["Al", -2.41, 0.05, -1.8], ["Al", 0.25, -1.54, -2.68], ["Al", 0.25, -3.12, 0.07], ["Al", 0.26, 1.66, -2.68], ["Al", 0.25, 3.21, 0.07], ["Al", 0.27, -1.53, 2.84], ["Al", 0.27, 1.63, 2.82], ["Al", 2.76, 0.05, -1.75], ["Al", 2.73, -1.51, 0.99]], "0": [["N", -0.29, 0.0, -1.97], ["N", -0.18, -1.71, 1.01], ["N", -0.18, 1.71, 1.01], ["N", 2.25, 0.0, 0.02], ["N", -2.7, 0.0, 0.01], ["Al", -2.08, -1.58, 0.95], ["Al", -2.08, 1.59, 0.95], ["Al", -2.19, 0.0, -1.86], ["Al", 0.43, -1.57, -2.72], ["Al", 0.43, 1.57, -2.72], ["Al", 0.45, -3.17, 0.01], ["Al", 0.45, 3.17, 0.01], ["Al", 0.45, -1.59, 2.77], ["Al", 0.45, 1.59, 2.77], ["Al", 2.88, -1.55, 0.93], ["Al", 2.88, 1.55, 0.93]], "-1, not settled": [["N", 2.07, 0.0, 0.07], ["N", -1.0, 0.0, -1.88], ["N", -0.89, -1.65, 1.06], ["N", -0.89, 1.65, 1.06], ["Al", 2.38, 0.0, -1.78], ["Al", 2.36, 1.59, 1.02], ["Al", 2.36, -1.59, 1.02], ["Al", -0.21, -1.54, -2.59], ["Al", -0.21, 1.54, -2.59], ["Al", -0.2, -3.09, 0.08], ["Al", -0.2, 3.09, 0.08], ["Al", -0.2, 1.56, 2.78], ["Al", -0.2, -1.56, 2.78], ["Al", -2.74, -1.55, 1.0], ["Al", -2.74, 1.55, 1.0], ["Al", -2.85, 0.0, -1.75]]}}}, "notes": {"on all the methods": ["Charges from +4 to −4 were calculated, in a supercell of 64 atoms whose images lie 9.8 Å apart. There, at one mean-value k-point, away from Γ, VASP relaxed 120 defect structures with PBEsol, and then, with r²SCAN, the best at each charge that the defect held. A relaxation stops, often at its first step in the second functional, once it is predicted to gain under 4 meV more in the first or 8 meV in the second (16 after its first step), and that gain is counted. One that runs out of steps may have up to 50 meV left. The size correction (after Kumagai and Oba) uses a static permittivity of 8.3 to 9.5 by axis. Of the structures in PBEsol, 52 began from random distortions, at charges of +4, +3, +2, +1, 0, −1 and −2. Where PBEsol left other forms near the best there, the lowest few were relaxed in r²SCAN too. Last, ten in PBEsol began from the best structure of a nearby charge. That stage, with its finds carried to nearby charges, lowered the first supercell's own state by 0.06 eV at −2. Since the first supercell's size can decide between close structures, one more of them, at a charge of −2, was relaxed in r²SCAN in a larger one too. No clearly lower state came of that.", "Only the nearest neighbours are listed, so longer bonds may be left out.", "Every value leaves out spin–orbit coupling, which in r²SCAN hardly changes the host's gap. It is strong in the 5d shell of Re, so any level or spin that involves that shell is less sure.", "The host was relaxed with its symmetry kept. On a coarser k-mesh that both codes took, VASP's gap with the supercell's PAW files differs from our DFT code's in HSE06 by −0.011 eV (−0.2%), and in DD-RSH-CAM by −0.041 eV (−0.8%). The conduction-band bottom is set by our DFT code's gap, so depths below it from VASP's cells would change by as much against VASP's own.", "DD-RSH-CAM's share of exact exchange comes from the electronic permittivity in r²SCAN, and wasn't made self-consistent. Fitted to the screening in the random-phase approximation on r²SCAN's bands, its inverse range is 1.43 Å⁻¹.", "The search can still miss a lower structure. In 91 settled defects of a random sample, twelve further random starting structures at each charge that they held lowered the least energy at some Fermi level by over 0.1 eV in 11, in r²SCAN's first supercell. The median of those falls was 0.4 eV (17% of the gap), and the largest 1.9 eV. Counting unstable charges too, 27 of 424 states fell by over 0.1 eV. This record's values include no such further random structures.", "At a charge of −2, the stage with random starts replaced the search's earlier state, for a gain of under 0.5 eV. That earlier state may not have gone on to any larger supercell or hybrid, where it could be the lower. ", "To scale any error here, 0.1 eV is 2.2% of this crystal's gap in HSE06. The tests and other runs of ours that the methods' notes cite mostly used earlier builds of the programs."], "on r²SCAN": ["Aligned by the mean electrostatic potential, HSE06's valence-band top lies 0.63 eV below r²SCAN's, and its conduction-band bottom 0.09 eV above r²SCAN's, whose gap is 3.81 eV with the supercell's settings. Unless it is said below, a deep level stays put while those edges move, so its depth changes by that edge's shift.", "With r²SCAN, VASP also relaxed the states that are stable or nearly so in a larger supercell, of 128 atoms whose images lie 12.0 Å apart, and corrected them likewise. That changed their energies by −0.12 eV at +4, 0.00 eV at +3, +0.01 eV at +2, +0.01 eV at +1, +0.02 eV at 0, +0.03 eV at −1 and +0.13 eV at −2. The results include those changes, while the structures and the relaxation that follows a capture are the first cell's. Any other charge takes the change of the nearest one that was repeated. Counting from the valence-band top, the first cell alone gave (+4/+3) at 0.10 eV; (+3/+2) at 0.67 eV; (+2/+1) at 2.49 eV; (+1/0) at 3.28 eV; (0/−1) at 4.10 eV; (−1/−2) at 4.50 eV. A still larger cell might move (+4/+3) by up to as much again, either way.", "At a charge of +4, it has 4 N at 1.83 Å, where In had 4 N at 2.08 to 2.11 Å. At a charge of +3, with one unpaired electron and 81% of the atoms' spin on one Re, it has 4 N at 1.87 to 1.90 Å, where In had 4 N at 2.08 to 2.11 Å. At a charge of +2, with two unpaired electrons and 82% of the atoms' spin on one Re, it has 4 N at 1.92 to 1.97 Å, where In had 4 N at 2.08 to 2.11 Å. At a charge of +1, with one unpaired electron and 86% of the atoms' spin on one Re, it has 4 N at 1.92 to 2.12 Å, where In had 4 N at 2.08 to 2.11 Å, and lies 0.3 Å off the site. At a charge of 0, it has 4 N at 1.99 to 2.25 Å, where In had 4 N at 2.08 to 2.11 Å, and lies 0.4 Å off the site.", "At a charge of −2 it or the atoms near it can rearrange, but the best such structure that was found misses being stable by 0.07 eV where it comes nearest: it has 4 N at 1.87 to 2.28 Å, where In had 4 N at 2.08 to 2.11 Å, and lies 0.6 Å off the site.", "By these energies the crystal can't form from N₂ at 1000 K and 1 bar (−1.03 eV for N), so, of the growths that its competing phases allow, the one that needs the least of that gas is taken, whether or not it is the best. These energies put the crystal 45 meV per atom above its competing phases of other formulas, so it is taken as level with them, which narrows the chemical potentials' range or fixes them.", "Of that relaxation, 0.19 eV is the correction for the cell's size, mostly for the ions' polarisation beyond it. The motion and its forces are only those within the cell. By the forces that set off that motion, the phonons' mean energy is 74 meV, and so the Huang–Rhys factor is 9.9. That makes the band 0.55 eV wide at half its height in the cold, and 0.58 eV at 300 K. The two states' parabolas cross 1.0 eV up, which is the classical barrier to capture without light. Any error in HSE06's gap passes into these energies. Stiff modes rule the phonons' mean energy, so the Huang–Rhys factor is a lower bound. This isn't the light of a transition within Re's own d or f shells, which wasn't calculated. In our tests of an earlier version of this method in GaN, emission peaks were 0.15 to 0.9 eV too low, or 4 to 26% of its gap.", "Where Re has a partly filled d or f shell, its levels are less sure, since r²SCAN misplaces such a shell. The spin isn't settled, since in the first supercell, with three unpaired electrons the charge of −1 lies only about 0.12 eV higher than with five. That near the valence-band top, and at so high a charge, (+4/+3) may not lie in the gap at all, given the error of the correction for the cell's size.", "With the Fermi level at the valence-band top, the formation energy is 17.79 eV at a charge of −3 and 23.51 eV at −4. By these runs those charges are never stable, and in a larger cell the defect may not keep them.", "With the Fermi level less than 1.10 eV above the valence-band top its energy is below zero, so it would form until it had pushed the Fermi level back.", "The size correction reaches 3.5 eV in the first supercell, so the energy at a charge of +4 and +3 is less sure. The level (+4/+3) lies inside r²SCAN's own valence band, and would leave the gap if it moved with that edge to HSE06's. Its structure at a charge of −1 isn't described here, and may differ by bonds that are broken or made. HSE06 often makes so wide a gap too narrow, by a few tenths of an eV or, in the widest, by over 2 eV, so levels may lie further from one edge or both than is given, and one just inside the true gap may be missed. The edges' error also passes into the formation energies of charged states, and of those with a shallow or localised carrier.", "The chemical potentials rest on energies at 0 K in r²SCAN, by our DFT code, of the elements, the host and any competing phases, each relaxed within its symmetry and searched for lower magnetic states in small cells. Those phases were picked from lists of known and predicted crystals by earlier calculations and learned potentials' estimates, so one may have been missed. Unmeasured cells that seem to be only the host with a little of the guest weren't counted.", "The potentials depend on a compound of which our lists have no measured structure. If it isn't really so stable, the defect would usually cost less."], "on HSE06": ["Our DFT code then relaxed the perfect cell and 14 of the defect's structures in HSE06, on the same lattice. The perfect cell's atoms moved by up to 0.01 Å, which gained 0.01 eV, and the defect's structures were given the same moves beforehand. The valence-band top and the gap of 4.54 eV are HSE06's by our DFT code for the crystal's own cell, whose atoms were relaxed likewise, but on a k-mesh and with its symmetry kept. That widened the gap by 0.01 eV.", "At each structure's end our DFT code searched for a lower electronic state, with the net spin free. The atoms were held in that search, so it can miss a state that is lower only once they have moved. For the states that count it found none more than 0.03 eV lower.", "With r²SCAN, VASP also relaxed the states that are stable or nearly so in a larger supercell, of 128 atoms whose images lie 12.0 Å apart, and corrected them likewise. That changed their energies by −0.12 eV at +4, 0.00 eV at +3, +0.01 eV at +2, +0.01 eV at +1, +0.02 eV at 0, +0.03 eV at −1 and +0.13 eV at −2. HSE06 wasn't run in that cell, and its energies at those charges are given the same changes. A still larger cell might move a level by up to as much again, either way. Any other charge takes the change of the nearest one that was repeated.", "At a charge of +4, it has 4 N at 1.81 Å, where In had 4 N at 2.07 to 2.10 Å. At a charge of +3, with one unpaired electron and 65% of the atoms' spin on one Re, it has 4 N at 1.85 to 1.87 Å, where In had 4 N at 2.07 to 2.10 Å. At a charge of +2, with two unpaired electrons and 68% of the atoms' spin on one Re, it has 4 N at 1.90 to 1.95 Å, where In had 4 N at 2.07 to 2.10 Å. At a charge of +1, with one unpaired electron and 72% of the atoms' spin on one Re, it has 4 N at 1.89 to 2.09 Å, where In had 4 N at 2.07 to 2.10 Å, and lies 0.3 Å off the site. At a charge of 0, it has 4 N at 1.97 to 2.23 Å, where In had 4 N at 2.07 to 2.10 Å, and lies 0.4 Å off the site.", "At a charge of −2 it can rearrange, but the best such structure that was found misses being stable by 0.06 eV where it comes nearest: it has 4 N at 1.84 to 2.26 Å, where In had 4 N at 2.07 to 2.10 Å, and lies 0.6 Å off the site.", "The defect's own relaxation in HSE06 gained 0.03 eV at +4, 0.02 eV at +3, 0.01 eV at +2, 0.01 eV at +1, 0.01 eV at 0, 0.01 eV at −1, 0.02 eV at −2, 0.03 eV at −3 and 0.02 eV at −4.", "Of that relaxation, 0.19 eV is the correction for the cell's size, mostly for the ions' polarisation beyond it. The motion and its forces are only those within the cell. By the forces that set off that motion, the phonons' mean energy is 74 meV, and so the Huang–Rhys factor is 8.8. That makes the band 0.51 eV wide at half its height in the cold, and 0.55 eV at 300 K. The two states' parabolas cross 1.1 eV up, which is the classical barrier to capture without light. Any error in HSE06's gap passes into these energies. Stiff modes rule the phonons' mean energy, so the Huang–Rhys factor is a lower bound. This isn't the light of a transition within Re's own d or f shells, which wasn't calculated. This hybrid's light, as it's calculated here, wasn't checked against measurement.", "Where Re has a partly filled d or f shell, its levels are less sure, since its starting structures and spins come from semilocal functionals, and a hybrid too can misplace such a shell. That near the valence-band top, and at so high a charge, (+4/+3) may not lie in the gap at all, given the error of the correction for the cell's size.", "HSE06 often makes so wide a gap too narrow, by a few tenths of an eV or, in the widest, by over 2 eV, so levels may lie further from one edge or both than is given, and one just inside the true gap may be missed."], "on DD-RSH-CAM": ["Our DFT code then relaxed the perfect cell and 15 of the defect's structures in DD-RSH-CAM, on the same lattice. The perfect cell's atoms moved by up to 0.01 Å, which gained 0.01 eV, and the defect's structures were given the same moves beforehand. The valence-band top and the gap of 5.22 eV are DD-RSH-CAM's by our DFT code for the crystal's own cell, whose atoms were relaxed likewise, but on a k-mesh and with its symmetry kept. That widened the gap by 0.01 eV. DD-RSH-CAM's share of exact exchange falls from 100% at short range to 22% at long range, which is the inverse of the crystal's electronic permittivity, and is half way between at 0.3 Å.", "At each structure's end our DFT code searched for a lower electronic state, with the net spin free. The atoms were held in that search, so it can miss a state that is lower only once they have moved. For the states that count it found none more than 0.03 eV lower.", "With r²SCAN, VASP also relaxed the states that are stable or nearly so in a larger supercell, of 128 atoms whose images lie 12.0 Å apart, and corrected them likewise. That changed their energies by −0.12 eV at +4, 0.00 eV at +3, +0.01 eV at +2, +0.01 eV at +1, +0.02 eV at 0, +0.03 eV at −1 and +0.13 eV at −2. DD-RSH-CAM wasn't run in that cell, and its energies at those charges are given the same changes. A still larger cell might move a level by up to as much again, either way. Any other charge takes the change of the nearest one that was repeated.", "As the Fermi level rises through the gap, the defect's charge goes from +4 to +3, then +2, then +1, then 0, then −1. (+4/+3) lies 0.50 eV above the valence-band top and 4.71 eV below the conduction-band bottom. (+3/+2) lies 0.92 eV above the valence-band top and 4.29 eV below the conduction-band bottom. (+2/+1) lies 2.87 eV above the valence-band top and 2.35 eV below the conduction-band bottom. (+1/0) lies 3.76 eV above the valence-band top and 1.45 eV below the conduction-band bottom. (0/−1) lies 4.33 eV above the valence-band top and 0.89 eV below the conduction-band bottom.", "That puts (+4/+3) 4.31 eV, (+3/+2) 3.84 eV, (+2/+1) 2.05 eV, (+1/0) 1.23 eV and (0/−1) 0.41 eV below HSE06's conduction-band bottom.", "At a charge of +4, it has 4 N at 1.81 Å, where In had 4 N at 2.07 to 2.11 Å. At a charge of +3, with one unpaired electron and 68% of the atoms' spin on one Re, it has 4 N at 1.86 Å, where In had 4 N at 2.07 to 2.11 Å. At a charge of +2, with two unpaired electrons and 70% of the atoms' spin on one Re, it has 4 N at 1.90 to 1.95 Å, where In had 4 N at 2.07 to 2.11 Å. At a charge of +1, with one unpaired electron and 74% of the atoms' spin on one Re, it has 4 N at 1.91 to 2.09 Å, where In had 4 N at 2.07 to 2.11 Å. At a charge of 0, it has 4 N at 1.98 to 2.23 Å, where In had 4 N at 2.07 to 2.11 Å, and lies 0.4 Å off the site.", "At a charge of −2 it can rearrange, but the best such structure that was found misses being stable by 0.29 eV where it comes nearest: it has 4 N at 1.83 to 2.27 Å, where In had 4 N at 2.07 to 2.11 Å, and lies 0.6 Å off the site.", "The defect's own relaxation in DD-RSH-CAM gained 0.08 eV at +4, 0.05 eV at +3, 0.02 eV at +2, 0.02 eV at +1, 0.03 eV at 0, 0.02 eV at −1, 0.03 eV at −2, 0.03 eV at −3 and 0.05 eV at −4.", "At a charge of +1 the defect can capture a hole from the valence-band top, which frees 2.87 eV. The atoms then move, by 2.4 amu^½ Å in mass-weighted distance, and give 0.74 eV to phonons, so the emission peaks at 2.12 eV. Of that relaxation, 0.20 eV is the correction for the cell's size, mostly for the ions' polarisation beyond it. The motion and its forces are only those within the cell. By the forces that set off that motion, the phonons' mean energy is 79 meV, and so the Huang–Rhys factor is 9.4. That makes the band 0.57 eV wide at half its height in the cold, and 0.60 eV at 300 K. The two states' parabolas cross 1.5 eV up, which is the classical barrier to capture without light. Any error in DD-RSH-CAM's gap passes into these energies. Stiff modes rule the phonons' mean energy, so the Huang–Rhys factor is a lower bound. This isn't the light of a transition within Re's own d or f shells, which wasn't calculated. This hybrid's light, as it's calculated here, wasn't checked against measurement.", "Where Re has a partly filled d or f shell, its levels are less sure, since its starting structures and spins come from semilocal functionals, and a hybrid too can misplace such a shell."]}, "run_times": ["HSE06 single point, with a search for lower states, in our DFT code, 2 runs (64 atoms): 89 to 178 s each on 8 vCPUs (AMD EPYC).", "HSE06 relaxation, with a search for lower states, in our DFT code, 15 runs (64 atoms): 68 to 1,981 s each on 8 vCPUs (AMD EPYC, Intel Xeon).", "HSE06 band edges of the host in our DFT code (16 atoms): 20 s on 16 vCPUs (AMD EPYC).", "HSE06 relaxation of the host's own cell in our DFT code (16 atoms): 82 s on 8 vCPUs (Intel Xeon).", "HSE06 band edges of the host in our DFT code (16 atoms): 69 s on 8 vCPUs (Intel Xeon).", "DD-RSH-CAM single point, with a search for lower states, in our DFT code, 2 runs (64 atoms): 201 to 263 s each on 8 vCPUs (AMD EPYC).", "DD-RSH-CAM relaxation, with a search for lower states, in our DFT code, 16 runs (64 atoms): 85 to 2,175 s each on 8 vCPUs (AMD EPYC, Intel Xeon).", "DD-RSH-CAM band edges of the host in our DFT code (16 atoms): 29 s on 16 vCPUs (AMD EPYC).", "DD-RSH-CAM relaxation of the host's own cell in our DFT code (16 atoms): 123 s on 8 vCPUs (Intel Xeon).", "DD-RSH-CAM band edges of the host in our DFT code (16 atoms): 55 s on 8 vCPUs (Intel Xeon).", "HSE06 single point of a reference in our DFT code, 2 runs (1 to 2 atoms): 24 to 39 s each on 8 vCPUs (AMD EPYC).", "r²SCAN single point, with a search for lower states, in our DFT code, 7 runs (64 atoms): 17 to 280 s each on 8 vCPUs (AMD EPYC, Intel Xeon).", "r²SCAN single point of a reference in our DFT code, 2 runs (1 to 2 atoms): 5 to 7 s each on 8 vCPUs (AMD EPYC).", "G₀W₀ of the host in our DFT code (16 atoms): 14 s on 16 vCPUs (AMD EPYC).", "G₀W₀ of a doped supercell in our DFT code, 2 runs (64 atoms): 44 to 58 s each on 16 vCPUs (Intel Xeon)."]}